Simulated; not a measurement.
{"subject": "Segregation of N to the coincidence interface of Mo(110) with Ta-terminated WC-type TaN(0001)", "series": ["Guests at the coincidence interface of Mo(110) with Ta-terminated WC-type TaN(0001), in which the guest changes", "N at the interfaces of Mo (bcc), in which the other material or the faces that meet changes"], "method": "Plane-wave PAW r²SCAN, at a cutoff of 510 eV, with no spin–orbit coupling, zero-point energy or entropy. The periodic cell has 188 sites and one guest for every 1.05 nm² of the interface, 7.7 Å from its images. Its size is fixed, and its second interface, whose atoms are held, is 13.5 Å away across the Mo. The learned potential PET-MAD proposed forms at the interface from 108 starts. r²SCAN relaxed 11 of those forms, mostly the likeliest to be lowest. The perfect crystal, in a cell of 128 sites, was searched likewise. The starts had the guest both on sites and in holes, and an atom that it replaces goes to the perfect crystal. A guest beside a vacancy wasn't tried, and a large one may lie lower there. Nor was it tried on the sites of the TaN or inside that, where it may lie lower. Relaxations ran to 0.015 eV/Å, looser than the program's default, on 3 k-points with a Gaussian smearing of 0.25 eV. Each energy is a single point on 23 k-points, at a smearing of 0.15 eV, with a search for lower electronic states, extrapolated to no smearing. In those the program solves a few k-points and interpolates to the rest, which isn't its default, and the search's trials take a coarser mesh. The other cells' meshes are about as dense. The other methods are such single points on r²SCAN's lowest structures, scaled to their own volume of Mo: PBEsol (480 eV, lengths × 0.9932) and RPBE (480 eV, lengths × 1.008). Neighbours are an element's atoms up to 1.25 times as far as its nearest. A segregation energy is a form's energy less that of the guest's lowest form in the perfect crystal, so a negative one means that the interface binds it. Whether the guest would dissolve or precipitate isn't tested.", "known_errors": "In our tests on 6 cases at interfaces, twice the area moved the lowest segregation energy by 0.04 eV on average (8% of the mean size, and at most 0.11 eV), and the change in the work of separation by 0.07 eV on average (8% of the mean size, and at most 0.18 eV). Harder searches on other potentials found a form over 0.05 eV lower, in the bulk or at the interface, in none of 20 random cases, and on the faces in 4 of 20. None of those tests had a compound wire or SiO2. ", "lab_check": "Too few measurements could be compared to pass or fail our segregation energies at interfaces. Against the only one, a loosely measured enthalpy at Al's interface with Al₂O₃, r²SCAN bound the guest too weakly, by 57% of the measured size.", "clean_interface": {"method": "r²SCAN", "surface_cells_of_wire_and_partner": [15, 14], "angle_between_their_shortest_lattice_vectors_deg": 0.4, "wire_strain_percent": 0, "partner_principal_strains_percent": [1.4, -0.7], "wire_thickness_A": 13.5, "partner_thickness_A": 11.0, "wire_atoms_in_a_full_layer": 15, "wire_atoms_added_at_the_interface": 0, "wires_outer_layers": [{"atoms": 15, "spacing_from_the_partners_first_layer_A": 2.37}], "pairs_across_the_interface": {"Mo-N": {"shortest_A": 3.87}, "Mo-Ta": {"shortest_A": 2.72, "within_3.89_A": {"pairs_per_nm2": 53.2, "mean_A": 3.09}}}, "work_of_separation_J_m2": 5.8, "work_of_parting_one_layer_within_the_wire_J_m2": 6.04, "found_by": "learned potentials' searches over translations and the number of the wire's atoms, with the lowest forms relaxed in r²SCAN. The orientation and termination were chosen, and the interface was kept sharp."}, "in_the_perfect_crystal": [{"form": "interstitial", "r²SCAN": {"nearest_site_of_the_clean_cell_A": 1.58, "guest_to_neighbours_A": {"Mo": [1.93, 1.93, 2.19, 2.19, 2.19, 2.19]}, "guest_Voronoi_volume_A3": 9.2, "largest_move_of_the_host_A": 0.35, "guest_Bader_charge_e": -1.54}}, {"form": "in place of Mo", "r²SCAN": {"site_without_the_guest": {"neighbours": "14 Mo at a mean 2.91 Å", "Voronoi_volume_A3": 15.6}, "guest_off_that_site_A": 1.37, "guest_to_neighbours_A": {"Mo": [2.03, 2.12, 2.12, 2.12, 2.12]}, "guest_Voronoi_volume_A3": 12.8, "largest_move_of_the_host_A": 0.25, "guest_Bader_charge_e": -1.41, "above_the_lowest_eV": 1.05}}], "at_the_interface": [{"form": "interstitial, on the plane", "such_places_per_nm2": 0.95, "r²SCAN": {"nearest_site_of_the_clean_cell_A": 1.89, "guest_to_neighbours_A": {"Mo": [2.06, 2.09, 2.2], "Ta": [2.09, 2.11, 2.19]}, "guest_Voronoi_volume_A3": 9.6, "largest_move_of_the_host_A": 0.18, "guest_Bader_charge_e": -1.73, "segregation_energy_eV": -2.42}}, {"form": "interstitial, on the plane", "such_places_per_nm2": 0.95, "r²SCAN": {"nearest_site_of_the_clean_cell_A": 1.78, "guest_to_neighbours_A": {"Mo": [2.04, 2.11, 2.19], "Ta": [2.09, 2.11, 2.2]}, "guest_Voronoi_volume_A3": 9.6, "largest_move_of_the_host_A": 0.27, "guest_Bader_charge_e": -1.73, "segregation_energy_eV": -2.38}}, {"form": "interstitial, on the plane", "such_places_per_nm2": 0.95, "r²SCAN": {"nearest_site_of_the_clean_cell_A": 1.91, "guest_to_neighbours_A": {"Mo": [2.06, 2.08, 2.21], "Ta": [2.07, 2.13, 2.19]}, "guest_Voronoi_volume_A3": 9.6, "largest_move_of_the_host_A": 0.23, "guest_Bader_charge_e": -1.73, "segregation_energy_eV": -2.34}}, {"form": "interstitial, on the plane", "such_places_per_nm2": 0.95, "r²SCAN": {"nearest_site_of_the_clean_cell_A": 1.7, "guest_to_neighbours_A": {"Mo": [2.02, 2.13, 2.18], "Ta": [2.07, 2.13, 2.21]}, "guest_Voronoi_volume_A3": 9.6, "largest_move_of_the_host_A": 0.33, "guest_Bader_charge_e": -1.73, "segregation_energy_eV": -2.22}}, {"form": "interstitial, on the plane", "such_places_per_nm2": 0.95, "r²SCAN": {"nearest_site_of_the_clean_cell_A": 1.77, "guest_to_neighbours_A": {"Mo": [2.03, 2.08, 2.24], "Ta": [2.06, 2.09, 2.19], "N": [2.71]}, "guest_Voronoi_volume_A3": 9.4, "largest_move_of_the_host_A": 0.26, "guest_Bader_charge_e": -1.67, "segregation_energy_eV": -2.18}}, {"form": "interstitial, on the plane", "such_places_per_nm2": 0.95, "r²SCAN": {"nearest_site_of_the_clean_cell_A": 1.9, "guest_to_neighbours_A": {"Ta": [2.03, 2.12, 2.19], "Mo": [2.06, 2.06, 2.27], "N": [2.71]}, "guest_Voronoi_volume_A3": 9.5, "largest_move_of_the_host_A": 0.17, "guest_Bader_charge_e": -1.67, "segregation_energy_eV": -2.17}}], "lowest_form": {"segregation_energy_eV": {"r²SCAN": -2.42, "PBEsol": -2.31, "RPBE": -2.15}, "agreement": "The methods agree on the sign. In r²SCAN, PBEsol and RPBE the interface binds the guest. They span 0.27 eV, or 11% of the largest."}, "cohesion": {"method": "The cell is parted between its two materials by 13 Å of vacuum, with a dipole correction, and relaxed. The change in the work of separation is the guest's energy on the faces less that in its lowest form at the interface (Rice and Wang's measure), so a positive one strengthens it and a negative one embrittles it. This is ideal brittle parting, with no plasticity, and it matters only as far as the guest gathers there. r²SCAN relaxed 6 of the potential's forms on the faces. The two materials stay joined at the cell's second interface.", "lab_check": "This sort missed its lab check, of the sign of a guest's effect on adhesion. With the guest in the lowest form that counted on either face, r²SCAN (in some cases r²SCAN+rVV10) had the right sign in 12 of 13 cases where it lowers a measured adhesion, and in 6 of 11 where it raises one (3 of 11 before we found values on oxides' faces unsound, and stopped counting them). With the guest kept on the wire's face those were 9 of 13 and 9 of 11. Most of the measurements are loose, and a bare face can be far more reactive than a real one.", "doubts": ["Some of these results are doubtful; see the notes after them."], "with_the_guest_on_the_face_of_the_wire": {"form": "added, 1.1 Å beyond the outermost plane of the face of Mo", "r²SCAN": {"guest_to_neighbours_A": {"Mo": [1.95, 1.96, 2.07]}, "largest_move_of_the_host_A": 0.12, "guest_Bader_charge_e": -1.28, "change_in_work_function_eV": 0.1, "segregation_energy_eV": -2.55}, "change_in_work_of_separation_eV_per_guest": {"r²SCAN": -0.12, "PBEsol": -0.07, "RPBE": -0.35}, "at_this_coverage": {"r²SCAN": {"J_m2": -0.02, "percent_of_the_clean_work": -0.3}}, "agreement": "The methods agree on the sign. In r²SCAN, PBEsol and RPBE it lowers the work of this parting, which isn't the easiest. They span 0.28 eV, or 80% of the largest."}, "with_the_guest_on_the_face_of_the_other_material": {"form": "added, 1.1 Å beyond the outermost plane of the face of TaN", "r²SCAN": {"guest_to_neighbours_A": {"Ta": [2.01, 2.02, 2.02], "N": [2.64]}, "largest_move_of_the_host_A": 0.06, "guest_Bader_charge_e": -1.48, "change_in_work_function_eV": -0.01, "segregation_energy_eV": -3.53}, "change_in_work_of_separation_eV_per_guest": {"r²SCAN": -1.1, "PBEsol": -0.87, "RPBE": -1.22}, "at_this_coverage": {"r²SCAN": {"J_m2": -0.17, "percent_of_the_clean_work": -2.9}}, "agreement": "The methods agree on the sign. In r²SCAN, PBEsol and RPBE it lowers the work of separation of the interface. They span 0.35 eV, or 29% of the largest."}, "notes_on_the_results": {"doubts": ["In r²SCAN, on the faces, the cell without the guest is magnetic, which may be an artefact."]}}, "structure": {"about": "The lowest form at the interface, relaxed in r²SCAN, in Å, from the guest outwards. The interface is normal to z.", "cell": [[0.0, 7.718, 0.0], [-13.643, 0.0, 0.0], [-0.869, -1.413, 24.556]], "atoms": "N 0.00 0.00 0.00; Mo -1.19 1.00 -1.34; Mo -0.16 -1.64 -1.27; Ta 0.15 1.75 1.14; Ta 1.26 -1.22 1.16; Ta -1.81 -0.58 1.09; Mo 1.60 0.88 -1.22; N 1.48 0.44 2.60; N -1.44 1.02 2.59; N -0.46 -1.74 2.61; Mo 2.61 -1.65 -1.25; Ta 3.14 0.92 1.14; Mo -2.88 -1.61 -1.23; Ta -0.81 -3.29 1.12; Mo 0.74 -0.30 -3.51; Ta -2.76 2.14 1.12; Mo 0.74 3.49 -1.30; Mo -1.99 -0.30 -3.49; Mo -3.80 1.02 -1.22; Mo -0.16 2.28 -3.49; N 0.51 3.23 2.63; Mo -1.96 3.53 -1.24; Ta 0.19 1.53 4.02; N 2.47 -2.35 2.63; Ta 1.16 -1.23 4.03; N -3.37 -1.24 2.59; Ta -1.76 -0.67 4.01; Ta 2.15 3.73 1.16; Mo -1.09 -2.88 -3.50; Ta 4.12 -1.92 1.15; Mo 4.40 1.04 -1.29; Mo 1.65 -2.86 -3.49; Ta -4.68 -0.20 1.12; Ta -3.72 -2.90 1.12; Mo 2.57 2.29 -3.51; Mo 3.47 -0.26 -3.50; N 3.44 2.58 2.61; Mo -2.92 2.31 -3.49; Mo 3.47 3.54 -1.25; N 4.42 -0.21 2.59; Ta 3.11 0.94 4.02; N -4.35 1.48 2.60; Ta -2.74 2.07 4.01; N -2.41 -3.96 2.60; Ta -0.79 -3.42 4.02; Mo 5.32 -1.47 -1.28; N 1.49 0.42 5.46; N -1.43 0.97 5.46; N -0.46 -1.78 5.46; Mo -4.71 -0.25 -3.46; Mo -3.81 -2.84 -3.46; Mo -1.08 1.02 -5.72; Mo -5.61 -1.48 -1.21; Mo -0.17 -1.56 -5.72; Ta 5.09 3.00 1.13; Ta 4.10 -1.84 4.03; Mo 1.65 1.02 -5.71; Mo -4.70 3.63 -1.21; Ta 2.14 -4.00 4.03; Ta -4.68 -0.17 4.02; Ta 6.07 0.23 1.12; Ta -3.71 -2.91 4.02; Ta -5.64 2.50 1.12; Mo 4.39 -2.83 -3.49; N 0.51 3.18 5.46; N 2.47 -2.35 5.47; Mo 2.57 -1.55 -5.70; N -3.38 -1.26 5.46; Mo -2.90 -1.55 -5.71; N 5.40 -2.99 2.59; Mo -6.52 1.13 -1.23; Mo 5.30 2.33 -3.48; Mo 0.74 3.59 -5.72; N -6.29 -0.78 2.59; N -5.32 -3.51 2.60; Mo -3.80 1.03 -5.70; N 3.44 2.59 5.46; Mo -5.61 2.33 -3.46; N 4.41 -0.18 5.46; Mo -1.99 3.59 -5.71; Ta 0.18 1.53 6.90; Ta 1.16 -1.23 6.90; Mo 6.22 -0.25 -3.47; N -4.35 1.48 5.46; Ta -6.60 -2.51 1.12; N 6.37 1.97 2.58; Ta -1.76 -0.68 6.90; Ta 5.07 3.11 4.02; N -2.41 -4.00 5.46; Ta 6.04 0.35 4.02; Mo 4.40 1.02 -5.70; Mo 6.22 3.70 -1.25; Ta -5.65 2.56 4.02; Mo 3.48 3.60 -5.71; Ta 3.11 0.94 6.90; Ta -2.74 2.06 6.90; Ta -0.79 -3.43 6.90; Mo -6.52 -2.82 -3.46; Mo 5.31 -1.54 -5.70; Mo 0.75 -0.26 -7.94; Ta -6.63 -2.41 4.02; Mo -5.61 -1.54 -5.70; Mo -1.98 -0.26 -7.96; N 5.39 -2.95 5.47; Mo -4.71 3.61 -5.70; Ta 4.09 -1.83 6.91; Ta 2.13 -4.00 6.90; Mo -0.16 2.31 -7.94; Ta -4.68 -0.18 6.91; Ta -3.71 -2.92 6.91; N -6.30 -0.75 5.46; N -5.33 -3.49 5.46; N 1.47 0.44 8.31; N -1.43 0.99 8.32; Mo -1.07 -2.83 -7.95; N -0.47 -1.75 8.32; Mo 1.66 -2.83 -7.93; N 6.36 2.01 5.46; Mo 2.57 2.32 -7.93; Mo 3.48 -0.25 -7.92; Mo -6.52 1.04 -5.70; Mo -2.89 2.32 -7.96; N 0.50 3.21 8.31; N 2.44 -2.34 8.31; N -3.38 -1.26 8.32; Ta 5.06 3.11 6.91; Mo 6.21 3.61 -5.70; Ta 6.04 0.35 6.91; Mo -4.70 -0.24 -7.95; Mo -3.79 -2.82 -7.95; Ta -5.66 2.56 6.91; N 3.42 2.59 8.32; N 4.40 -0.20 8.33; Mo 4.40 -2.83 -7.93; N -4.35 1.46 8.33; N -2.41 -3.99 8.32; Mo 5.31 2.32 -7.93; Ta -6.63 -2.41 6.91; Ta 1.15 -1.15 9.79; Ta 0.18 1.63 9.80; Ta -1.77 -0.61 9.80; Mo -5.60 2.33 -7.94; Mo 6.23 -0.25 -7.93; Mo -0.16 -1.56 -10.17; Mo -1.06 1.02 -10.18; Ta 3.10 0.94 9.78; Mo 1.67 1.01 -10.15; N 5.39 -2.99 8.34; Ta -0.80 -3.33 9.80; Ta -2.74 2.09 9.80; N -6.30 -0.79 8.34; N -5.32 -3.53 8.33; Mo 2.59 -1.55 -10.13; Mo -6.51 -2.82 -7.94; N 6.36 1.96 8.35; Mo -2.87 -1.53 -10.20; Ta 2.13 -3.96 9.78; Ta 4.08 -1.89 9.79; Mo 0.76 3.58 -10.16; Ta -4.67 -0.24 9.80; Ta -3.70 -2.94 9.80; Mo -3.78 1.05 -10.20; Mo -1.97 3.60 -10.20; Mo 4.40 1.04 -10.12; Mo 3.49 3.60 -10.12; Ta 5.07 3.02 9.79; Ta 6.06 0.23 9.80; Mo 5.31 -1.52 -10.14; Ta -5.63 2.46 9.81; Mo -5.59 -1.51 -10.18; Mo -4.69 3.63 -10.19; Ta -6.61 -2.53 9.81; Mo -0.99 0.81 12.17; Mo -0.10 -1.76 12.20; Mo 1.70 0.87 12.21; Mo 6.22 3.63 -10.15; Mo 7.14 1.06 -10.17; Mo -2.81 -1.70 12.12; Mo 2.62 -1.68 12.18; Mo -3.72 0.92 12.12; Mo 0.80 -4.31 12.23; Mo 4.45 0.94 12.20; Mo -1.90 -4.31 12.14; Mo 3.53 -4.24 12.17; Mo 5.37 -1.58 12.21; Mo -5.56 -1.56 12.13; Mo -4.64 -4.18 12.12; Mo -6.47 1.03 12.15; Mo 6.27 -4.12 12.19"}, "run_times": ["relaxations with the learned potential PET-MAD, which propose the guest's sites, 3 runs (128 to 188 atoms): 62 to 549 s each on 16 vCPUs (AMD EPYC).", "r²SCAN relaxation, 3 runs (128 to 129 atoms): 151 to 304 s each on 8 vCPUs (AMD EPYC).", "r²SCAN single point, with a search for lower electronic states, in the DFT code, 13 runs (128 to 189 atoms): 35 to 348 s each on one H200.", "PBEsol stresses of the perfect crystal, for its lattice, in the DFT code (1 atoms): 5 s on 16 vCPUs (AMD EPYC).", "PBEsol single point, with a search for lower electronic states, in the DFT code, 2 runs (128 to 129 atoms): 269 to 284 s each on 16 vCPUs (AMD EPYC).", "RPBE stresses of the perfect crystal, for its lattice, in the DFT code (1 atoms): 4 s on 16 vCPUs (AMD EPYC).", "RPBE single point, with a search for lower electronic states, in the DFT code, 2 runs (128 to 129 atoms): 164 to 181 s each on 16 vCPUs (AMD EPYC).", "r²SCAN relaxation, 12 runs (188 to 189 atoms): 294 to 840 s each on 16 vCPUs (AMD EPYC, Intel Xeon).", "r²SCAN relaxation, 9 runs (188 to 189 atoms): 20 to 38 s each on one H200.", "r²SCAN single point, with a search for lower electronic states, in the DFT code (188 atoms): 1,672 s on 16 vCPUs (AMD EPYC).", "PBEsol single point, with a search for lower electronic states, in the DFT code, 6 runs (188 to 189 atoms): 36 to 58 s each on one H200.", "RPBE single point, with a search for lower electronic states, in the DFT code, 6 runs (188 to 189 atoms): 29 to 72 s each on one H200."]}